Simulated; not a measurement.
{"formula": "FeS2", "space_group": "Pa-3", "property": "relaxed structure and ground state", "method": {"name": "r²SCAN0", "program": "dft", "in_general": "The crystal is relaxed with density functional theory in a plane-wave PAW code, using r²SCAN0, a hybrid of r²SCAN with a quarter of exact exchange, with spin. DFT starts from a learned potential's guess (PET-MAD or PET-OMat) where that lies near the starting structure, and from the starting structure too where the guess goes far. A few collinear magnetic orders are tried wherever a moment survives, and the relaxation keeps the starting symmetry unless such an order lowers it. All this is at 0 K, for perfectly ordered crystals, without zero-point energy, spin–orbit coupling, a Hubbard U or long-range dispersion forces. Here r²SCAN relaxes each crystal first and searches its magnetic orders. r²SCAN0 then relaxes it again on a coarser k-mesh, and its energy is corrected to the usual mesh by the change that r²SCAN shows between the two. In HSE06, where we tested it, that leaves an error of about 2 meV per atom in an insulator, and up to 20 in a metal. Where both functionals give a crystal no moments and a gap of over 0.15 eV, and r²SCAN shows that the coarser mesh displaces its structure, that is corrected in the same way.", "caveats": ["Here k is in the reciprocal axes of the conventional cell. r²SCAN0 is meant for wide gaps. In our tests, those that it put under 5 eV were 0.8 eV too wide on average.", "If this gap lies between the filled and the empty d levels of Fe, a hybrid may overstate it, since in pyrite HSE06 sets such levels over 1 eV farther apart than GW does (Zhang and Jiang, 2021, Front. Chem. 9, 747972)."]}, "values": {"volume_Å3_per_atom": 13.59, "density_g_per_cm3": 4.89, "formation_energy_eV_per_atom": -0.418, "band_gap_eV": 4.01, "least_direct_gap_eV": 4.07, "magnetic_order": "none"}, "structure": {"cell": {"a": 5.463}, "sites": [["Fe", "4a", 0, 0, 0], ["S", "8c", 0.3902, 0.3902, 0.3902]], "relaxed_in": "r²SCAN0", "starting_structure": "a measured one from the Crystallography Open Database", "before_relaxation": {"space_group": "Pa-3", "cell": {"a": 5.418}, "sites": [["Fe", "4a", 0, 0, 0], ["S", "8c", 0.3848, 0.3848, 0.3848]]}}, "measured": ["Measured at 295 K: a = 5.418 Å (Zuñiga-Puelles et al., Dalton Transactions, 2019; COD 7700358). The relaxed volume is 2.5% larger. In the measured cell, the relaxed fractional coordinates put every atom within 0.06 Å of its measured place. One S atom's nearest S in the measured crystal lies at 2.16 Å, and in the relaxed one those two lie 2.08 Å apart. Either the calculation or the measurement may be at fault, since published coordinates are often much less sure than the cell."], "notes_on_the_results": {"notes": ["Relaxed FeS₂: space group Pa-3, 12 atoms in the primitive cell, 13.59 Å³ per atom, 4.89 g/cm³", "Neighbours: Fe has 6 S at 2.29 Å [FeS₆ octahedron, angles 86 to 94°]. S has 1 S at 2.08 Å and 3 Fe at 2.29 Å. The shortest Fe–Fe distance is 3.86 Å.", "Formation energy: −0.418 eV per atom, from ferromagnetic bcc Fe (space group Im-3m) and orthorhombic S₈ (space group Fddd).", "Magnetism: no moments. No lower state with moments came from a search in r²SCAN, or from a start with high spins in r²SCAN0.", "r²SCAN had relaxed the crystal to 13.14 Å³ per atom.", "Band gap (r²SCAN0): 4.01 eV, indirect, from a point near k = (0.5, 0.35, 0.11) to Γ. The least direct gap is 4.07 eV, at Γ. If this gap lies between the filled and the empty d levels of Fe, a hybrid may overstate it, since in pyrite HSE06 sets such levels over 1 eV farther apart than GW does (Zhang and Jiang, 2021, Front. Chem. 9, 747972). On this structure r²SCAN's gap is 1.50 eV, from a point near k = (0.24, 0.2, 0.23) to Γ, and its least direct gap is 1.54 eV. Here k is in the reciprocal axes of the conventional cell. r²SCAN0 is meant for wide gaps. In our tests, those that it put under 5 eV were 0.8 eV too wide on average."]}, "run_times": {"this_calculation": ["r²SCAN single point, 12 runs (12 atoms): from 2 s (5×5×5 k-mesh, light settings) to 77 s (432 k-points, spin-polarised) on 4 vCPUs (Intel Xeon), summing to 5.0 min.", "r²SCAN single point, 4 runs (spin-polarised, light settings): from 22 s (12 atoms, 250 k-points) to 2.0 min (24 atoms, 5×5×5 k-mesh) on 16 vCPUs (Intel Xeon), summing to 3.2 min.", "r²SCAN relaxation (12 atoms, 128 k-points, 5 steps): 16 s on 4 vCPUs (Intel Xeon).", "r²SCAN relaxation, 2 runs (24 atoms, 5×5×5 k-mesh, spin-polarised, 8 steps): 1.7 to 2.0 min each on 16 vCPUs (Intel Xeon).", "r²SCAN0 single point, 3 runs (12 atoms, 54 k-points): from 15 s to 4.7 min (spin-polarised) on 16 vCPUs (Intel Xeon), summing to 5.3 min.", "r²SCAN0 single point, with its SCF unconverged, 2 runs (12 atoms, 54 k-points, spin-polarised): 33 s to 2.9 min each on 16 vCPUs (Intel Xeon).", "PBEsol+U single point, 6 runs (12 atoms, 3×3×3 k-mesh, spin-polarised): 5 to 31 s each on 4 vCPUs (Intel Xeon), summing to 79 s.", "PBEsol+U search for the lowest filling of the orbitals (12 atoms, 3×3×3 k-mesh, spin-polarised, light settings): 23 s on 4 vCPUs (Intel Xeon).", "r²SCAN0 relaxation, 2 runs (12 atoms, 54 k-points, 6 steps): 3.4 min and 10 min (spin-polarised) on 16 vCPUs (Intel Xeon).", "r²SCAN single point with band energies, 3 runs (12 atoms, 54 k-points): from 8 s (bands at 35 k-points) to 8 s (bands at 7 k-points) on 4 vCPUs (Intel Xeon), summing to 24 s.", "r²SCAN0 single point with band energies, 2 runs (12 atoms, 54 k-points): 24 s (bands at 1 k-point) and 88 s (bands at 2 k-points) on 16 vCPUs (Intel Xeon).", "Together these used 8.8 vCPU-hours."]}}